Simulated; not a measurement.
{"formula": "Ag14AuZn", "space_group": "Amm2", "property": "relaxed structure and formation energy", "method": {"name": "r²SCAN", "program": "dft", "known_error": "On alloys and other crystals with few anions or none in our tests, it missed measured formation enthalpies by 0.05 eV per atom and volumes by 1.5% on average. Its competing phases and elements may have used any of our builds. Put on one zero, their energies agreed within 0.13 meV per atom in nine of ten, but about one magnetic run in fifty ended in another state."}, "notes": ["A learned potential took the relaxation's first steps, and DFT finished it. No distortion of lower symmetry was looked for, except any that an order of spins or orbitals brings, so the crystal may be unstable against one.", "The values with spin–orbit coupling rest on a further run, with no atom moved. All the others leave it out.", "The hull is built from a list of measured and predicted phases of these elements, in the same method. Most of those were relaxed by a learned potential and then loosely by DFT, which in a few left the potential's cell as it was.", "In our tests the cohesive energies of 22 transition metals missed by 0.4 eV per atom on average, and a compound carries its elements' errors in proportion.", "The states at the Fermi level are averaged over about 0.1 eV.", "A label such as Ag1 counts that element's sites, in the structure's order.", "The formation energy is relative to fcc Ag, fcc Au and hcp Zn.", "Our list of phases has no other structure of this formula, so none was compared."], "structure": {"cell": {"a": 9.475, "b": 5.751, "c": 10.048}, "sites": [["Ag", "2a", 0, 0, 0], ["Ag", "2a", 0, 0, 0.4992], ["Ag", "4c", 0.2479, 0, 0.6652], ["Ag", "4c", 0.2517, 0, 0.1665], ["Ag", "4d", 0, 0.2491, 0.2506], ["Ag", "4e", 0.5, 0.2499, 0.5819], ["Ag", "8f", 0.2529, 0.248, 0.4151], ["Au", "2b", 0.5, 0, 0.831], ["Zn", "2b", 0.5, 0, 0.3307]], "relaxed_in": "r²SCAN", "before_relaxation": {"source": "a calculated one from the Alexandria database", "space_group": "Amm2", "cell": {"a": 9.49, "b": 5.84, "c": 10.22}, "sites": [["Ag", "2a", 0, 0, 0], ["Ag", "2a", 0, 0, 0.4993], ["Ag", "4c", 0.2484, 0, 0.6651], ["Ag", "4c", 0.2524, 0, 0.1668], ["Ag", "4d", 0, 0.2491, 0.2505], ["Ag", "4e", 0.5, 0.2497, 0.5812], ["Ag", "8f", 0.2534, 0.2479, 0.4149], ["Au", "2b", 0.5, 0, 0.8301], ["Zn", "2b", 0.5, 0, 0.3305]]}}, "values": {"formation_energy_eV_per_atom": -0.017, "energy_above_hull_meV_per_atom": 14, "cohesive_energy_eV_per_atom": 2.83, "band_gap_eV": 0.0, "states_at_fermi_level_per_eV_per_atom": 0.26, "unenhanced_sommerfeld_coefficient_mJ_per_K2_per_mol_of_atoms": 0.61, "density_g_per_cm3": 10.75, "volume_Å3_per_atom": 17.11, "magnetic_order": "none", "formation_energy_with_spin_orbit_eV_per_atom": -0.018, "band_gap_with_spin_orbit_eV": 0.0, "states_at_fermi_level_with_spin_orbit_per_eV_per_atom": 0.26, "dimensions_of_bonding": 3, "is_polar": true, "nearest_neighbours_Å": {"Ag–Ag": 2.85, "Ag–Zn": 2.87, "Au–Zn": 2.88}, "neighbours": {"Ag1, Ag2 and Ag5": "12 Ag at 2.87 to 2.93 Å [anticuboctahedron]", "Ag3": "11 Ag at 2.88 to 2.91 Å and 1 Au at 2.91 Å [cuboctahedron]", "Ag4": "1 Zn at 2.87 Å and 11 Ag (4 at 2.88, 2 at 2.89 and 5 at 2.91 Å) [cuboctahedron]", "Ag6": "8 Ag at 2.87 to 2.91 Å, 2 Zn at 2.88 and 2.90 Å and 2 Au at 2.89 and 2.90 Å [anticuboctahedron]", "Ag7": "10 Ag at 2.85 to 2.93 Å, 1 Zn at 2.87 Å and 1 Au at 2.88 Å [cuboctahedron]", "Au": "2 Zn at 2.88 Å and 10 Ag at 2.88 to 2.91 Å [anticuboctahedron]", "Zn": "10 Ag (6 at 2.87, 2 at 2.88 and 2 at 2.90 Å) and 2 Au at 2.88 Å [anticuboctahedron]"}, "lowest_mixture_of_other_formulas": [{"formula": "Ag", "share_of_atoms": 0.812}, {"formula": "AgAuZn", "space_group": "P6_3/mmc", "share_of_atoms": 0.188, "formation_energy_eV_per_atom": -0.169, "structure_is_by_analogy": true}], "energy_above_that_mixture_meV_per_atom": 14}, "notes_on_the_results": {"notes": ["The relaxed crystal is itself among the listed phases, one from Alexandria.", "No lower state came from starting with parallel spins."]}, "run_times": {"relaxation_and_ground_state": ["The learned potential PET-MAD, first guess at the structure, which DFT may not use (16 atoms): 10 s on 4 vCPUs (AMD EPYC).", "r²SCAN single point, 2 runs (16 atoms): 37 s (120 k-points, light settings) and 41 s (32 k-points, spin-polarised) on 4 vCPUs (Intel Xeon).", "r²SCAN single point, 3 runs (16 atoms): from 20 s (120 k-points, spin-polarised, light settings) to 60 s (768 k-points) on 16 vCPUs (Intel Xeon), summing to 1.8 min.", "r²SCAN relaxation, 2 runs (16 atoms): 16 s (128 k-points, 5 steps) and 43 s (768 k-points, 4 steps) on 16 vCPUs (AMD EPYC).", "r²SCAN single point with band energies (16 atoms, 180 k-points, bands at 148 k-points): 68 s on 16 vCPUs (Intel Xeon).", "r²SCAN single point with density of states (16 atoms, 75 k-points, 600-point k-mesh for the density of states): 21 s on 16 vCPUs (AMD EPYC).", "r²SCAN+SOC single point with density of states (16 atoms, 75 k-points, 600-point k-mesh for the density of states): 3.0 min on 16 vCPUs (Intel Xeon).", "Together these used 2.0 vCPU-hours."]}}